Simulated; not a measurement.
{"formula": "Cs2NpNb3O12", "space_group": "R-3m", "property": "Mössbauer parameters", "of": {"nucleus": "237Np"}, "method": {"name": "r²SCAN", "program": "dft", "known_error": "In our tests its isomer shifts missed 6 measured ones by 6 mm/s on average, of a range of 92."}, "notes": ["The parameters are for atoms at rest. They are calculated with harder PAW data than usual. Velocities are for the γ ray of 59.54 keV. The coupling is eQVzz, for the ground level's tabulated quadrupole moment Q of +3886 mb (Stone, IAEA, INDC(NDS)-0833, 2021).", "The isomer shift is against NpAl₂, from the density at the nucleus by a straight line that is fitted to the measured shifts of 6 sites. So few sites, of which only one is in a metal, make the known error itself unsure. The one of Np(VI) was missed by 16 mm/s when it was left out of the fit. We haven't compared this nucleus's calculated couplings with measured ones.", "Spin–orbit coupling is left out, which can move the gradients at and beside Np. In our tests it moved some heavy elements' by next to nothing, and Bi's in Bi₂Se₃ by over half.", "The remaining notes are on the crystal's structure and ground state.", "Where empty 5f levels set the gap, that in r²SCAN can be far narrower than a hybrid functional's, and we haven't tested it against measurement.", "With spin–orbit coupling a gap in r²SCAN is usually too narrow, so it needn't be nearer the real one than the gap without."], "structure": {"cell": {"a": 7.417, "c": 18.822}, "sites": [["Cs", "6c", 0, 0, 0.3852], ["Np", "3a", 0, 0, 0], ["Nb", "9d", 0.5, 0, 0.5], ["O", "18h", 0.1242, 0.8758, 0.1845], ["O", "18h", 0.1271, 0.8729, 0.938]], "relaxed_in": "r²SCAN", "starting_structure": "a calculated one from the Alexandria database"}, "values": {"sites": {"Np": {"isomer_shift_mm_per_s": -83, "quadrupole_coupling_mm_per_s": 5.57, "Vzz_1e21_V_per_m2": 2.85, "asymmetry": 0, "Vzz_axis": "along c"}}}, "ground_state": {"method": "r²SCAN", "program": "dft", "energy_above_hull_meV_per_atom": 21, "magnetic_order": "none"}, "run_times": {"this_property": ["r²SCAN single point with electric field gradients (18 atoms, 5×5×5 k-mesh, 800 eV cutoff): 84 s on 4 vCPUs (Intel Xeon)."]}}